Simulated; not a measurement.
{"formula": "Zr2In3", "space_group": "P4/m", "property": "orbital make-up of the electronic states", "method": {"name": "r²SCAN, with Löwdin's projections of the states", "program": "our DFT code", "known_error": "In our tests on 61 crystals, our DFT code and VASP agreed within 0.05 eV on a centre and 1 point on a share nine times in ten, but another choice of orbitals often changes a share by 10 to 60% of itself, and typically moves a centre by 0.1 eV, or by 0.3 for an early metal's d and 0.7 for a metal's p."}, "notes": ["Our DFT code projects the states on free atoms' orbitals, made orthogonal by Löwdin's method, and our own script averages over energy, so counts and shares are approximate.", "A shell's centre is the mean energy of the middle 80% of its filled states, over all its element's atoms, and its marks are the means around their 10% and 90% points. Its count includes its share of the bonds, so a formally empty shell has one too.", "Energies are from the Fermi level, and states are counted down to −17 eV. A shell may have gaps between its marks, so its centre is a mean and needn't be a level. Weight in a distant band can pull a mark far out, and the centre too.", "Densities of states are of both spins, and are converged to about 5%, except beside narrow peaks and in dips. Those at the Fermi level are averaged over about 0.1 eV, so beside a steep edge they take in its tail.", "The rest of the states lies in shells that aren't named, such as most elements' outer s, or in no orbital, as between the atoms. Most metals' empty p shells aren't projected on, so their neighbours' counts and shares take in part of that weight.", "These states are calculated without spin–orbit coupling, which would split In 5p."], "values": {"filled_shells": {"Zr 4d": {"electrons_per_atom": 3.2, "centre_eV": -1.65, "lower_mark_eV": -4.9, "upper_mark_eV": -0.3}, "In 5s": {"electrons_per_atom": 1.1, "centre_eV": -5.95, "lower_mark_eV": -8.6, "upper_mark_eV": -2.5}, "In 5p": {"electrons_per_atom": 2.1, "centre_eV": -3.03, "lower_mark_eV": -7.1, "upper_mark_eV": -0.9}}, "states_at_the_fermi_level_per_eV_per_atom": 0.51, "mean_states_per_eV_per_atom_in_ranges_from_the_fermi_level": {"−1.5 to 0 eV": 0.67, "−0.3 to 0 eV": 0.5, "0 to 0.3 eV": 0.42, "0 to 1.5 eV": 0.49}, "shares_at_the_fermi_level_percent": {"Zr 4d": 71, "In 5p": 20, "In 5s": 4, "the rest": 5}, "states_at_the_fermi_level_per_eV_per_atom_of_its_element": {"Zr 4d": 0.9, "In 5s": 0.034, "In 5p": 0.17}}, "structure": {"cell": {"a": 7.035, "c": 4.476}, "sites": [["Zr", "4j", 0.1972, 0.3764, 0], ["In", "1a", 0, 0, 0], ["In", "1d", 0.5, 0.5, 0.5], ["In", "4k", 0.1041, 0.6848, 0.5]], "relaxed_in": "r²SCAN", "starting_structure": "a calculated one, made by putting other elements into a structure from the Materials Project or the Crystallography Open Database and relaxing it with the learned potential PET-OMat"}, "ground_state": {"method": "r²SCAN", "program": "our DFT code", "energy_above_hull_meV_per_atom": 0, "magnetic_order": "none"}, "notes_on_the_results": {"notes": ["Within 1.5 eV of the Fermi level the density of states, per eV and atom and averaged over about 0.1 eV, is highest (0.87) at −0.80 eV. It stays above half of that from −2.68 to +0.13 eV, which reaches beyond those 1.5 eV. Within 1.5 eV of the Fermi level it is lowest (0.35) at +0.35 eV."]}, "run_times": {"this_property": ["Our DFT code, r²SCAN single point with density of states (10 atoms, 200 k-points, 1,500-point k-mesh for the density of states): 22 s on 16 vCPUs (AMD EPYC)."]}}